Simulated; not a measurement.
{"formula": "ScHfFeCo", "space_group": "F-43m", "property": "optical response and colour of a metal", "method": {"name": "r²SCAN", "program": "dft", "known_error": "In our tests on 21 metals, its reflectance near 633 nm missed the measured one by 4 percentage points in the median, but by 19 to 28 in copper, TiN and AuAl₂, and in an earlier test by 38 in VN."}, "notes": ["The spectrum is that of independent particles, without local fields or spin–orbit coupling. The free electrons' damping isn't calculated, but taken as 0.1 eV. The transitions between bands are smeared by 0.1 eV, and their lifetimes, which would smooth peaks and dips, are left out.", "A reflectance is a flat surface's at normal incidence, and the colour is that of its mirror reflection in daylight. They and ε are means over polarisations. The film is free-standing and has that mean ε, and the sunlight is AM1.5G. The sphere is far smaller than the wavelength, and a value for a range is a mean over photon energy. The dip is the lowest clear local minimum from 390 to 750 nm, and its place is only rough.", "These are the figures of the magnetic order that is given, and can change much with that order. The plasma energy and colour can be far off if the moments are false. Its magnetic order, with its orbitals, has less symmetry than the structure, and so adds to any difference between polarisations. Domains, or warmth, would average that part out.", "The lowest plasmon is taken as the first energy at which ε₁ rises through zero with an ε₂ under 2, or under 5 if that zero is sharp. The strongest peak of energy loss can lie far higher. Over 8 eV ε₁ often grazes zero, so the plasmon can be many eV wide, and another zero could have counted. Its energy hasn't been tested against measurement.", "The remaining notes are on the crystal's structure and ground state.", "r²SCAN puts the magnetic metals Cr, Fe and Co too low in energy beside many of their compounds, so one that has been made can seem unstable, most of all where that element is among its competing phases.", "r²SCAN can give a metal moments that are too large, or that the real one lacks, and can choose the wrong order."], "caution": "The crystal's structure or ground state is in some doubt; see the notes after the results.", "structure": {"cell": {"a": 6.27}, "sites": [["Sc", "4a", 0, 0, 0], ["Hf", "4b", 0.5, 0.5, 0.5], ["Fe", "4c", 0.25, 0.25, 0.25], ["Co", "4d", 0.75, 0.75, 0.75]], "relaxed_in": "r²SCAN", "starting_structure": "a calculated one from the Alexandria database"}, "values": {"unscreened_plasma_energy_of_free_electrons_eV": 3.65, "polarisation_of_plasmon_and_onset": "in the direction in which the crystal conducts best", "lowest_plasmon_eV": 15.29, "interband_onset_eV": null, "reflectance_percent": {"450 nm": 49, "550 nm": 48, "633 nm": 53, "650 nm": 54}, "permittivity_at_633_nm": {"ε1": 1.5, "ε2": 20}, "dip_in_reflectance": {"wavelength_nm": 510, "reflectance_percent": 45}, "interband_ε2": {"0.5 eV": 18, "0.75 eV": 27, "1 eV": 35, "1.25 eV": 33, "1.5 eV": 26, "2 eV": 19, "3 eV": 17, "5 eV": 11}, "colour_CIELAB": {"L*": 75, "a*": 4, "b*": 0, "C*": 4}, "sunlight_absorbed_by_an_opaque_piece_percent": 46, "daylight_through_a_10_nm_film_percent": 26, "width_of_hyperbolic_range_eV": null, "absorption_of_a_small_sphere_in_water_um2_per_um3": {"400 to 700 nm": 12, "700 to 1350 nm": 4.5}, "mean_interband_ε2_from_800_to_2500_nm": 29}, "ground_state": {"method": "r²SCAN", "program": "dft", "energy_above_hull_meV_per_atom": 101, "magnetic_order": "antiferromagnetic"}, "notes_on_the_results": {"notes": ["The free electrons' plasma energy is 3.65 eV (3.9 along a, 3.9 along b and 3.2 along c). The plasmon is given for light polarised in the direction in which the crystal conducts best. That polarisation's ε₁ first rises through zero at 0.61 eV, but with an ε₂ of 27 that is too damped to count as a plasmon. The lowest zero that is sharp, or has little loss, is the plasmon at 15.29 eV.", "Up to 8 eV, the mean ε₂ of the transitions between bands has a local peak of 36 at 1.1 eV. For light polarised in the direction in which the crystal conducts best, the ε₂ of the transitions between bands is already over 1 at 0.3 eV, the lowest energy that is looked at, so no onset is given. A clear window, in which it stays under 1 just above the plasmon, is looked for only where the plasmon lies under 5 eV.", "The absorption of a small sphere of it in water has no strong, clear peak between 0.5 and 5 eV, but rises to 46 μm² per μm³ by 5 eV. The sphere's plasmon needs ε₁ near −3.5 and a small ε₂.", "From 5.12 eV to 5.29 eV, ε₁ is negative for one polarisation and positive for another, and that is the widest of several such stretches. But to count as hyperbolic it has to be larger in size than ε₂ in both, and no such range is 0.05 eV wide. Within that stretch it comes nearest at 5.20 eV, where ε is −3.2 + 12i along a and 0.45 + 11i along c.", "The order of its spins splits polarisations that the structure makes alike, so its contrast between polarisations and any hyperbolic range may owe something to that order, and aren't given as values.", "The remaining notes are on the crystal's structure and ground state.", "In its magnetic order, a distortion strains the crystal by up to 1.1%, which is averaged out in the structure that is given."]}, "run_times": {"this_property": ["r²SCAN single point with independent-particle optics (8 atoms, 720 k-points, 180-point k-mesh for the optics, 150 bands, k·p interpolation between the k-points, spin-polarised): 5.3 min on 4 vCPUs (Intel Xeon)."]}}